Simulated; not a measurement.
{"formula": "CsTlMgBr6", "space_group": "P312", "property": "orbital make-up of the electronic states", "method": {"name": "r²SCAN+rVV10, with Löwdin's projections of the states", "program": "our DFT code", "known_error": "In our tests on 61 crystals, our DFT code and VASP agreed within 0.05 eV on a centre and 1 point on a share nine times in ten, but another choice of orbitals often changes a share by 10 to 60% of itself, and typically moves a centre by 0.1 eV, or by 0.3 for an early metal's d and 0.7 for a metal's p."}, "notes": ["Our DFT code projects the states on free atoms' orbitals, made orthogonal by Löwdin's method, and our own script averages over energy, so counts and shares are approximate.", "A shell's centre is the mean energy of the middle 80% of its filled states, over all its element's atoms, and its marks are the means around their 10% and 90% points. Its count includes its share of the bonds, so a formally empty shell has one too.", "Energies are from the valence-band top, and states are counted down to −17 eV. A shell may have gaps between its marks, so its centre is a mean and needn't be a level. Weight in a distant band can pull a mark far out, and the centre too.", "The shares of the highest filled and the lowest empty state are means over any states that are degenerate with them. Those within 0.3 eV can differ, since a flatter band nearby can outweigh that state.", "The rest of the states lies in shells that aren't named, such as most elements' outer s, or in no orbital, as between the atoms. Most metals' empty p shells aren't projected on, so their neighbours' counts and shares take in part of that weight.", "The empty d shell of Cs isn't projected on, so the other atoms' shares take in part of that weight.", "These states are calculated without spin–orbit coupling, which would split Br 4p, Cs 5p and Tl 6p.", "The remaining notes are on the crystal's structure and ground state.", "The gap of a halide in r²SCAN+rVV10 is typically 25 to 35% too narrow, by our tests.", "With spin–orbit coupling a gap in r²SCAN+rVV10 is usually too narrow, so it needn't be nearer the real one than the gap without."], "structure": {"cell": {"a": 6.959, "c": 8.138}, "sites": [["Cs", "1a", 0, 0, 0], ["Tl", "1d", "1/3", "2/3", 0.5], ["Mg", "1f", "2/3", "1/3", 0.5], ["Br", "6l", 0.3705, 0.0101, 0.307]], "relaxed_in": "r²SCAN+rVV10", "starting_structure": "a calculated one from the Alexandria database"}, "values": {"filled_shells": {"Cs 5p": {"electrons_per_atom": 6.0, "centre_eV": -6.47, "lower_mark_eV": -6.5, "upper_mark_eV": -6.4}, "Tl 6s": {"electrons_per_atom": 1.1, "centre_eV": -5.35, "lower_mark_eV": -10.5, "upper_mark_eV": -5.1}, "Tl 6p": {"electrons_per_atom": 1.4, "centre_eV": null, "lower_mark_eV": null, "upper_mark_eV": -1.6}, "Br 4p": {"electrons_per_atom": 5.5, "centre_eV": -1.07, "lower_mark_eV": -2.8, "upper_mark_eV": -0.2}}, "shares_within_0.3_eV_of_the_valence_band_top_percent": {"Br 4p": 98, "the rest": 1}, "shares_within_0.3_eV_of_the_conduction_band_bottom_percent": {"Br 4p": 55, "Tl 6s": 40, "the rest": 5}, "shares_of_the_highest_filled_state_percent": {"Br 4p": 99, "the rest": 1}, "shares_of_the_lowest_empty_state_percent": {"Br 4p": 49, "Tl 6s": 39, "the rest": 13}}, "ground_state": {"method": "r²SCAN+rVV10", "program": "our DFT code", "energy_above_hull_meV_per_atom": 47, "magnetic_order": "none"}, "notes_on_the_results": {"notes": ["Part of Tl 6p lies far down, among the s bands, which pull its lower mark down to −13.5 eV, and can pull its centre too, which comes out at −5.89 eV, so neither is given as a value.", "The highest energy at which Cs 5p holds most of the states is −6.41 eV, and the next band begins 1.10 eV above that."]}, "run_times": {"this_property": ["Our DFT code, r²SCAN+rVV10 single point with density of states (9 atoms, 48 k-points, 567-point k-mesh for the density of states): 26 s on 16 vCPUs (Intel Xeon)."]}}